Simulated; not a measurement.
{"formula": "MgSb2F12", "space_group": "C2", "property": "Mössbauer parameters", "of": {"nucleus": "121Sb"}, "method": {"name": "r²SCAN+rVV10", "program": "dft", "known_error": "In our tests its isomer shifts missed 16 measured ones by 0.5 mm/s on average, and its quadrupole couplings missed 83 measured ones of various elements, three of them Sb's, by 10% in the median."}, "notes": ["The parameters are for atoms at rest. Velocities are for the γ ray of 37.13 keV. The coupling is eQVzz, for the ground level's tabulated quadrupole moment Q of −543 mb (Stone, IAEA, INDC(NDS)-0833, 2021).", "The isomer shift is against InSb, from the density at the nucleus by a straight line that is fitted to the measured shifts of 16 sites. In our tests that line put InSb itself at +0.47 mm/s, and not at zero. How well it ranks similar crystals hasn't been tested.", "Spin–orbit coupling is left out, which can move the gradients at and beside Sb. In our tests it moved some heavy elements' by next to nothing, and Bi's in Bi₂Se₃ by over half.", "The remaining notes are on the crystal's structure and ground state.", "The gap of a halide in r²SCAN+rVV10 is typically 25 to 35% too narrow, by our tests."], "caution": "The crystal's structure or ground state is in some doubt; see the notes after the results.", "structure": {"cell": {"a": 4.894, "b": 8.456, "c": 9.285, "beta": 100.61}, "sites": [["Mg", "2a", 0, 0, 0], ["Sb", "4c", 0.0932, 0.6668, 0.2653], ["F", "4c", 0.0931, 0.8254, 0.8723], ["F", "4c", 0.1255, 0.5188, 0.872], ["F", "4c", 0.1487, 0.1558, 0.8724], ["F", "4c", 0.1986, 0.6712, 0.6326], ["F", "4c", 0.202, 0.3289, 0.6339], ["F", "4c", 0.2149, 0.0009, 0.6329]], "relaxed_in": "r²SCAN+rVV10", "starting_structure": "a guess, made by putting other elements into another crystal's structure, and relaxing or resizing it with learned potentials"}, "values": {"sites": {"Sb": {"isomer_shift_mm_per_s": 9.85, "quadrupole_coupling_mm_per_s": -2.58, "Vzz_1e21_V_per_m2": 5.88, "asymmetry": 0.22, "Vzz_axis": "at 61° to its shortest bond (to F)"}}}, "ground_state": {"method": "r²SCAN+rVV10", "program": "dft", "energy_above_hull_meV_per_atom": 9, "magnetic_order": "none"}, "notes_on_the_results": {"notes": ["By Löwdin's projections, Sb's valence shell holds 0.88 s and 1.46 p electrons, of which the p orbital along the axis of Vzz holds 0.48 electrons, and the two across it 0.49 each on average. These counts move charge from anions to cations, so they compare only between sites with like neighbours, and to about 0.03 electron. In our tests an imbalance of under 0.2 electron followed the gradient poorly. In a few test crystals an s electron was worth about −19 mm/s of shift, and a p electron +1.", "The remaining notes are on the crystal's structure and ground state.", "The crystal's relaxation began in space group P1 with 15 atoms in the primitive cell, and ended within 0.03 Å of the higher symmetry of space group C2.", "The crystal lies 9 meV per atom above another structure of this formula, one built by analogy with a form of MnSb₂F₁₂, in space group P-1."]}, "run_times": {"this_property": ["r²SCAN+rVV10 single point with electric field gradients (15 atoms, 224 k-points): 16 s on 16 vCPUs (AMD EPYC).", "r²SCAN+rVV10 single point (15 atoms, 224 k-points): 20 s on 16 vCPUs (AMD EPYC).", "Together these used 9.6 vCPU-minutes."]}}